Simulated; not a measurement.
{"formula": "SrO2", "space_group": "Pnma", "property": "phonon spectrum", "method": {"name": "harmonic phonons by finite displacements in r²SCAN", "program": "Our DFT code for the forces and phonopy 4.13 for the interpolation, with our own scripts for the force constants and sums", "known_error": "In our tests of r²SCAN, 11 of 136 crystals with a measured structure had an imaginary mode, and in 7 crystals whose lowest mode was at 20i to 73i cm⁻¹, VASP's lay within 9 cm⁻¹ of it."}, "notes": ["The force constants are from frozen waves at 9 distinct wavevectors, on a superlattice that is at least 13 Å across.", "The LO–TO splitting is from Born charges and ε∞ found by perturbation theory in our DFT code with r²SCAN.", "The zone's boundary is listed only where a wave doubles the cell.", "The dispersion's lines are in the reciprocal axes of the conventional cell, and run from Γ up to the wave that doubles the primitive cell. A point with * is interpolated, which is least sure for the lowest branches, and can make a real mode imaginary. At ζ = 0 the longitudinal modes have their shift for that direction. A mode with * that lies below the lowest calculated one may be the interpolation's own error.", "A negative frequency is an imaginary one.", "Wavevectors q are in the reciprocal axes of the conventional cell.", "The remaining notes are on the crystal's structure and ground state.", "The crystal's structure is within 0.1 Å of space group Immm.", "The gap in r²SCAN is typically 20 to 30% too narrow, by our tests."], "caution": "Some of these results are doubtful; see the notes after them.", "values": {"has_imaginary_modes": true, "most_imaginary_frequency_cm-1": -26, "most_imaginary_at": "q = (1/2, 0, 0)", "highest_frequency_cm-1": 884, "optical_frequencies_at_gamma_cm-1": [24, 31, 118, 119, 130, 132, 145, 146, 162, 166, 168, 170, 171, 191, 199, 205, 222, 235, 258, 269, 280, 283, 287, 308, 311, 312, 326, 326, 336, 881, 881, 883, 884], "frequencies_at_zone_boundary_cm-1": {"q = (1/2, 0, 0)": [-26, -26, 66, 66, 94, 94, 105, 105, 148, 148, 151, 151, 160, 160, 180, 180, 185, 185, 217, 217, 265, 265, 285, 285, 292, 292, 301, 301, 329, 329, 369, 369, 882, 882, 883, 883], "q = (0, 0, 1/2)": [26, 26, 67, 67, 108, 108, 109, 109, 143, 143, 172, 172, 196, 196, 216, 216, 229, 229, 255, 255, 267, 267, 268, 268, 279, 279, 285, 285, 324, 324, 335, 335, 882, 882, 884, 884], "q = (0, 1/2, 1/2)": [54, 54, 113, 113, 130, 130, 144, 144, 171, 171, 179, 179, 199, 199, 213, 213, 222, 222, 230, 230, 241, 241, 258, 258, 299, 299, 306, 306, 334, 334, 335, 335, 881, 881, 883, 883], "q = (0, 1/2, 0)": [66, 66, 91, 91, 99, 99, 127, 127, 164, 164, 169, 169, 176, 176, 183, 183, 185, 185, 228, 228, 237, 237, 251, 251, 285, 285, 289, 289, 364, 364, 365, 365, 880, 880, 883, 883], "q = (1/2, 0, 1/2)": [75, 75, 75, 75, 108, 108, 109, 109, 144, 144, 145, 145, 206, 206, 207, 207, 244, 244, 258, 258, 270, 270, 271, 271, 272, 272, 275, 275, 330, 330, 331, 331, 883, 883, 883, 883], "q = (1/2, 1/2, 0)": [82, 82, 82, 82, 118, 118, 118, 118, 169, 169, 169, 169, 176, 176, 176, 176, 202, 202, 202, 202, 243, 243, 243, 243, 288, 288, 288, 288, 368, 368, 368, 368, 881, 881, 881, 881], "q = (1/2, 1/2, 1/2)": [103, 103, 103, 103, 120, 120, 120, 120, 188, 188, 188, 188, 198, 198, 198, 198, 230, 230, 230, 230, 247, 247, 247, 247, 303, 303, 303, 303, 334, 334, 334, 334, 882, 882, 882, 882]}, "dispersion_cm-1": {"(ζ, 0, 0)": {"ζ = 0": [0, 0, 0, 24, 31, 118, 119, 130, 132, 145, 146, 162, 166, 168, 170, 171, 191, 203, 205, 222, 258, 269, 280, 283, 287, 308, 311, 312, 326, 326, 336, 384, 881, 881, 883, 884], "ζ = 1/4*": [-25, -16, 34, 53, 65, 94, 123, 137, 138, 140, 142, 160, 161, 164, 172, 178, 190, 193, 212, 220, 260, 273, 273, 286, 293, 301, 303, 306, 321, 334, 350, 380, 881, 881, 883, 884], "ζ = 3/8*": [-28, -22, 50, 75, 81, 84, 109, 125, 142, 145, 150, 155, 156, 167, 173, 181, 186, 188, 215, 218, 262, 269, 278, 289, 294, 296, 297, 304, 325, 332, 360, 375, 881, 882, 882, 883], "ζ = 1/2": [-26, -26, 66, 66, 94, 94, 105, 105, 148, 148, 151, 151, 160, 160, 180, 180, 185, 185, 217, 217, 265, 265, 285, 285, 292, 292, 301, 301, 329, 329, 369, 369, 882, 882, 883, 883]}, "(0, ζ, 0)": {"ζ = 0": [0, 0, 0, 24, 31, 118, 119, 130, 132, 145, 146, 162, 166, 168, 170, 171, 191, 199, 205, 222, 235, 269, 280, 283, 287, 308, 311, 311, 326, 326, 336, 430, 881, 881, 883, 884], "ζ = 1/4*": [49, 49, 52, 57, 109, 122, 122, 123, 123, 149, 156, 167, 169, 178, 186, 189, 193, 194, 200, 213, 239, 252, 253, 264, 280, 300, 301, 317, 321, 353, 353, 413, 880, 880, 883, 884], "ζ = 1/2": [66, 66, 91, 91, 99, 99, 127, 127, 164, 164, 169, 169, 176, 176, 183, 183, 185, 185, 228, 228, 237, 237, 251, 251, 285, 285, 289, 289, 364, 364, 365, 365, 880, 880, 883, 883]}, "(0, 0, ζ)": {"ζ = 0": [0, 0, 0, 24, 31, 118, 119, 130, 132, 145, 146, 162, 168, 169, 170, 171, 199, 205, 222, 235, 258, 269, 280, 283, 287, 308, 311, 312, 322, 326, 336, 336, 881, 881, 883, 884], "ζ = 1/4*": [-27, 59, 61, 63, 88, 89, 115, 115, 150, 150, 164, 164, 174, 190, 190, 205, 212, 216, 219, 250, 266, 268, 276, 283, 284, 297, 297, 318, 318, 319, 324, 340, 882, 882, 883, 883], "ζ = 7/24*": [-28, 62, 66, 69, 81, 101, 114, 114, 145, 151, 165, 165, 178, 194, 195, 211, 215, 223, 224, 253, 267, 267, 274, 282, 283, 289, 289, 319, 320, 320, 322, 340, 883, 883, 883, 883], "ζ = 1/2": [26, 26, 67, 67, 108, 108, 109, 109, 143, 143, 172, 172, 196, 196, 216, 216, 229, 229, 255, 255, 267, 267, 268, 268, 279, 279, 285, 285, 324, 324, 335, 335, 882, 882, 884, 884]}}, "density_of_states": {"bin_width_cm-1": 50, "percent_of_modes": [2, 10, 12, 19, 16, 13, 13, 3, 0, 0, 0, 0, 0, 0, 0, 0, 0, 11], "percent_imaginary": 0.2}, "mean_frequency_cm-1": null, "zero_point_energy_meV_per_atom": null, "vibrational_entropy_J_per_K_mol_atoms": null, "isochoric_heat_capacity_J_per_K_mol_atoms": null}, "measured": ["Measured on SrO2 (I4/mmm): highest zone-centre phonon 865 cm⁻¹ (powder, Raman)."], "structure": {"cell": {"a": 8.462, "b": 4.896, "c": 4.402}, "sites": [["Sr", "4c", 0.125, 0.25, 0.2427], ["O", "4c", 0.3705, 0.25, 0.574], ["O", "4c", 0.3798, 0.25, 0.9135]], "relaxed_in": "r²SCAN", "starting_structure": "a calculated one from the Materials Project"}, "ground_state": {"method": "r²SCAN", "program": "our DFT code", "energy_above_hull_meV_per_atom": 23, "magnetic_order": "none"}, "notes_on_the_results": {"notes": ["There are imaginary modes at 1 of the 9 wavevectors that were calculated. The lowest calculated mode is 26i cm⁻¹ at q = (1/2, 0, 0). It has 68% of its kinetic energy on Sr and 32% on O, and moves the atoms mostly along c. O moves furthest. So the crystal would distort at 0 K, unless zero-point motion prevents it. Heat can make such a structure stable, which harmonic phonons can't show.", "The optical frequencies at Γ are without the shift of the longitudinal modes, which takes none above the highest.", "The sums over the modes don't count as values, since they need every mode to be real. With every imaginary mode, which is 0.2% of all, taken as a real one of the same size, the sums over the zone give a mean frequency of 282 cm⁻¹, a zero-point energy of 52.4 meV per atom, and at 298 K an entropy of 26.1 and a heat capacity of 20.9 J/(K·mol of atoms). The lowest gap in the spectrum runs from 430 to 880 cm⁻¹.", "The remaining notes are on the crystal's structure and ground state.", "The crystal's relaxation moved far from the starting structure.", "The crystal lies 23 meV per atom above another structure of this formula, one from OQMD in space group C2/c.", "Another structure of this formula, a measured one (COD 1010114) in space group I4/mmm, lies 13 meV per atom below the crystal."]}, "run_times": {"this_property": ["Our DFT code, r²SCAN single point, 13 runs (12 atoms, 128 k-points): 13 to 20 s each on 4 vCPUs (AMD EPYC), summing to 3.8 min.", "Our DFT code, r²SCAN single point, 56 runs: from 10 s (24 atoms, 64 k-points) to 39 s (48 atoms, 32 k-points) on 16 vCPUs (AMD EPYC), summing to 16 min.", "Our DFT code, r²SCAN DFPT permittivity and Born charges with their ground state (12 atoms, 72 k-points, further k-points of its own for the field's response): 10 s on 16 vCPUs (AMD EPYC).", "phonopy, phonon spectrum and thermal properties from given force constants (12 atoms): 3 s on 4 vCPUs (AMD EPYC).", "phonopy, phonon density of states from given force constants (12 atoms): 2 s on 4 vCPUs (AMD EPYC).", "phonopy, phonon dispersion from given force constants (12 atoms): 1 s on 4 vCPUs (AMD EPYC).", "Together these used 4.7 vCPU-hours."]}}